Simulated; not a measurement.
{"formula": "IrPtSb4", "space_group": "P2_1/c", "property": "optical response and colour of a metal", "method": {"name": "r²SCAN", "program": "dft", "known_error": "In our tests on 21 metals, its reflectance near 633 nm missed the measured one by 4 percentage points in the median, but by 19 to 28 in copper, TiN and AuAl₂, and in an earlier test by 38 in VN."}, "notes": ["The spectrum is that of independent particles, without local fields or spin–orbit coupling. The free electrons' damping isn't calculated, but taken as 0.1 eV. The transitions between bands are smeared by 0.1 eV, and their lifetimes, which would smooth peaks and dips, are left out.", "A reflectance is a flat surface's at normal incidence, and the colour is that of its mirror reflection in daylight. They and ε are means over polarisations. The film is free-standing and has that mean ε, and the sunlight is AM1.5G. The sphere is far smaller than the wavelength, and a value for a range is a mean over photon energy.", "The lowest plasmon is taken as the first energy at which ε₁ rises through zero with an ε₂ under 2, or under 5 if that zero is sharp. The strongest peak of energy loss can lie far higher. Over 8 eV ε₁ often grazes zero, so the plasmon can be many eV wide, and another zero could have counted. Its energy hasn't been tested against measurement."], "structure": {"cell": {"a": 6.469, "b": 6.48, "c": 6.479, "beta": 90.68}, "sites": [["Ir", "2a", 0, 0, 0], ["Pt", "2d", 0.5, 0, 0.5], ["Sb", "4e", 0.1199, 0.1284, 0.6305], ["Sb", "4e", 0.3702, 0.6246, 0.6214]], "relaxed_in": "r²SCAN", "starting_structure": "a calculated one from the Alexandria database"}, "values": {"unscreened_plasma_energy_of_free_electrons_eV": 3.29, "least_unscreened_plasma_energy_over_polarisations_eV": 3.12, "polarisation_of_plasmon_and_onset": "in the direction in which the crystal conducts best", "lowest_plasmon_eV": 18.37, "interband_onset_eV": null, "reflectance_percent": {"450 nm": 55, "550 nm": 54, "633 nm": 50, "650 nm": 50}, "permittivity_at_633_nm": {"ε1": 18, "ε2": 22}, "interband_ε2": {"0.5 eV": 38, "0.75 eV": 10, "1 eV": 13, "1.25 eV": 14, "1.5 eV": 12, "2 eV": 22, "3 eV": 21, "5 eV": 10}, "colour_CIELAB": {"L*": 78, "a*": -2, "b*": -2, "C*": 3}, "sunlight_absorbed_by_an_opaque_piece_percent": 49, "daylight_through_a_10_nm_film_percent": 16, "width_of_hyperbolic_range_eV": 0.0, "absorption_of_a_small_sphere_in_water_um2_per_um3": {"400 to 700 nm": 8.8, "700 to 1350 nm": 4.4}, "mean_interband_ε2_from_800_to_2500_nm": 15}, "ground_state": {"method": "r²SCAN", "program": "dft", "energy_above_hull_meV_per_atom": 59, "magnetic_order": "none"}, "notes_on_the_results": {"notes": ["The free electrons' plasma energy is 3.29 eV (3.5 along b, 3.3 at 17° from c and 3.1 at 16° from a). The plasmon is given for light polarised in the direction in which the crystal conducts best. That polarisation's ε₁ first rises through zero at 0.84 eV, but with an ε₂ of 12 that is too damped to count as a plasmon. The lowest zero that is sharp, or has little loss, is the plasmon at 18.37 eV.", "Up to 8 eV, the mean ε₂ of the transitions between bands has a local peak of 28 at 2.4 eV. For light polarised in the direction in which the crystal conducts best, the ε₂ of the transitions between bands is already over 1 at 0.3 eV, the lowest energy that is looked at, so no onset is given. A clear window, in which it stays under 1 just above the plasmon, is looked for only where the plasmon lies under 5 eV.", "Between 0.5 and 5 eV, a small sphere of it in water absorbs with its most prominent peak at 0.82 eV, where its cross-section for each volume is 7.3 μm² per μm³ and ε is −1.6 + 11i for the polarisation that absorbs most. By 5 eV that cross-section has risen further, to 52. The sphere's plasmon needs ε₁ near −3.5 and a small ε₂.", "From 2.77 eV to 3.40 eV, ε₁ is negative for one polarisation and positive for another, and that is the widest of several such stretches. But to count as hyperbolic it has to be larger in size than ε₂ in both, and no such range is 0.05 eV wide. Within that stretch it comes nearest at 3.03 eV, where ε is −2.0 + 21i nearly perpendicular to the bc plane and 2.0 + 20i at 3° from c."]}, "run_times": {"this_property": ["r²SCAN single point with independent-particle optics (12 atoms, 240 k-points, 120-point k-mesh for the optics, 193 bands, k·p interpolation between the k-points): 52 s on 16 vCPUs (AMD EPYC)."]}}